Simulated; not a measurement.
{"formula": "KTaS5", "space_group": "P2_1/c", "property": "point defect", "of": {"defect": "N on S's site", "site": ["S", "4e", 0.1112, 0.7308, 0.7378]}, "method": {"name": "HSE06 supercell at one k-point, with the atoms held where r²SCAN left them after a search in PBEsol, and corrected for its size", "program": "VASP 6.6.1, with our DFT code for the band gap and the permittivities, and pydefect 0.10.1 for the correction", "known_error": "Only two deep acceptors' levels were checked, which were 0.06 and 0.13 eV deeper than measured; it binds localised holes less deeply than our study in r²SCAN, by up to 2 eV in the widest gaps."}, "notes": ["VASP then ran HSE06 on four of the defect's structures and on the perfect cell, with the atoms held. Those are the states that were stable in r²SCAN or might become so, and the hybrid hasn't tested any other charge. The valence-band top is the perfect cell's highest level, moved by r²SCAN's step from its k-point to the true top, and the gap of 2.4 eV is HSE06's by our DFT code. These values leave out spin–orbit coupling, which hardly changes the ground state's gap.", "Only the nearest neighbours are listed, so longer bonds may be left out.", "The remaining notes are on the crystal's structure and ground state.", "The gap in r²SCAN is typically 20 to 30% too narrow, by our tests."], "caution": "Some of these results are doubtful; see the notes after them.", "structure": {"cell": {"a": 15.388, "b": 6.466, "c": 15.615, "beta": 120.47}, "sites": [["K", "4e", 0.1493, 0.1392, 0.0852], ["K", "4e", 0.3496, 0.6371, 0.9323], ["Ta", "4e", 0.0362, 0.0659, 0.7444], ["Ta", "4e", 0.4649, 0.5815, 0.7084], ["S", "4e", 0.0402, 0.6508, 0.3775], ["S", "4e", 0.0572, 0.5966, 0.1094], ["S", "4e", 0.1112, 0.7308, 0.7378], ["S", "4e", 0.1237, 0.1622, 0.3751], ["S", "4e", 0.2046, 0.2167, 0.8128], ["S", "4e", 0.297, 0.7385, 0.6056], ["S", "4e", 0.3754, 0.6464, 0.2496], ["S", "4e", 0.3885, 0.2471, 0.6263], ["S", "4e", 0.4453, 0.083, 0.0538], ["S", "4e", 0.4594, 0.1342, 0.3372]], "relaxed_in": "r²SCAN", "starting_structure": "a measured one from the Crystallography Open Database"}, "values": {"host_band_gap_eV": 2.42, "stable_charges": [1, 0, -1], "transition_levels": [{"charges": "+1/0", "above_valence_band_eV": 0.56, "below_conduction_band_eV": 1.86}, {"charges": "0/-1", "above_valence_band_eV": 0.96, "below_conduction_band_eV": 1.47}]}, "ground_state": {"method": "r²SCAN", "program": "our DFT code", "energy_above_hull_meV_per_atom": 0, "magnetic_order": "none"}, "notes_on_the_results": {"notes": ["Charges from +1 to −1 were calculated, in a supercell of 112 atoms whose images lie 12.9 Å apart. There, at one mean-value k-point, away from Γ, VASP relaxed eleven defect structures with PBEsol, and then, with r²SCAN, the best at each charge that the defect held. A relaxation stops, often at its first step in the second functional, once it is predicted to gain under 4 meV more in the first or 8 meV in the second, and that gain is counted. One that runs out of steps may have up to 50 meV left. The size correction (after Kumagai and Oba) uses a static permittivity taken as 6.7 to 13.0 by axis. In our DFT code's perturbation theory with r²SCAN a polar vibration is too near zero in frequency to fix the permittivity, and that vibration is taken as real and very soft. Of three sites it is on the one that is lowest at a charge of −1, by 0.40 and 0.56 eV in PBEsol. Its other charges were started only there, and on another site its levels may differ. Of the ten sites that S has, only three were calculated.", "As the Fermi level rises through the gap, the defect's charge goes from +1 to 0, then −1. (+1/0) lies 0.56 eV above the valence-band top and 1.86 eV below the conduction-band bottom. (0/−1) lies 0.96 eV above the valence-band top and 1.47 eV below the conduction-band bottom.", "Counting from the valence-band top, the study from r²SCAN's energies, in the same gap, has (+1/0) unsettled at 0.32 eV; (0/−1) at 1.11 eV. That study's energy at a charge of 0 isn't plain r²SCAN's, whose self-interaction tends to spread a carrier. The trapped hole's energy is taken from its orbital, as calculated in the same structure without that carrier.", "At a charge of −1, it has 1 S at 1.72 Å and 1 Ta at 2.04 Å, where S had 1 S at 2.06 Å and 1 Ta at 2.48 Å, and lies 0.5 Å off the site, and one K atom has moved 1.0 Å towards the defect's site. At a charge of 0, with one unpaired electron and 76% of the atoms' spin on one N and one S, it has 1 S at 1.64 Å and 1 Ta at 2.09 Å, where S had 1 S at 2.06 Å and 1 Ta at 2.48 Å, and lies 0.5 Å off the site. At a charge of +1, it has 2 S at 1.72 to 1.79 Å, where S had 1 S at 2.06 Å and 1 Ta at 2.48 Å (of which 1 Ta is now 3.23 Å away), and lies 1.1 Å off the site, and one S atom has moved 0.8 Å towards the defect's site.", "At a charge of 0, HSE06 leaves a force of 0.8 eV/Å, net of any in the perfect cell, on an atom, so that state might gain up to some tenths of an eV by relaxing. With self-interaction taken out, the study in r²SCAN traps a hole 1.11 eV from the valence-band top, at a charge of 0. Methods can differ by half an eV or more on such a carrier, even on one structure.", "HSE06 often makes so wide a gap too narrow, by a few tenths of an eV or, in the widest, by over 2 eV, so levels may lie further from one edge or both than is given, and one just inside the true gap may be missed."]}, "run_times": {"this_property": ["Our DFT code, r²SCAN single point (56 atoms, 12 k-points): 2.0 min on 16 vCPUs (Intel Xeon).", "Our DFT code, HSE06 single point with band energies (56 atoms, 9 k-points, bands at 3 k-points): 20 min on 32 vCPUs (Intel Xeon).", "Our DFT code, r²SCAN single point with band energies (56 atoms, 20 k-points, bands at 4 k-points): 38 s on 16 vCPUs (Intel Xeon).", "Our DFT code, r²SCAN DFPT Γ-point phonons, permittivity and Born charges with their ground state (56 atoms, 15 k-points, further k-points of its own for the field's response): 9.4 min on 16 vCPUs (Intel Xeon).", "pydefect, finite-size charge corrections, 23 runs: 2 to 4 s each on 4 vCPUs, summing to 63 s.", "Its runs, timed or not, include those on the perfect crystal, and the semilocal search for the defect's structures."]}}